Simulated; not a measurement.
{"formula": "In3(PO4)2", "space_group": "I-43d", "property": "Bader charges", "method": {"name": "r²SCAN, with Bader's analysis of the density", "program": "our DFT code", "known_error": "In our tests on over 100 crystals, our DFT code's and VASP's mean charges of an element differed by 0.01 e in the median, and by about 0.3 e at most, in perchlorates, where our DFT code's match a calculation with all the electrons."}, "notes": ["A Bader charge is not an oxidation state: in a salt it's usually smaller, and in an alloy it also counts how the atoms share the space.", "Our own script averages the atoms' charges, and gives any maximum of the density on a bond between two like atoms of a non-metal or metalloid to those atoms.", "The remaining notes are on the crystal's structure and ground state.", "The gap in r²SCAN is typically 20 to 30% too narrow, by our tests."], "structure": {"cell": {"a": 11.165}, "sites": [["In", "24d", 0.2558, 0, 0.25], ["P", "16c", 0.0452, 0.0452, 0.0452], ["O", "16c", 0.214, 0.214, 0.214], ["O", "48e", 0.0376, 0.3812, 0.1263]], "relaxed_in": "r²SCAN", "starting_structure": "a measured one from the Crystallography Open Database"}, "values": {"mean_charges_e": {"In": 1.47, "P": 3.87, "O": -1.52}, "mean_basin_volumes_Å3": {"In": 16.3, "P": 2.8, "O": 15.0}}, "ground_state": {"method": "r²SCAN", "program": "our DFT code", "energy_above_hull_meV_per_atom": 0, "magnetic_order": "none"}, "run_times": {"this_property": ["Our DFT code, r²SCAN single point with Bader charges (52 atoms, 4×4×4 k-mesh): 35 s on 16 vCPUs (AMD EPYC)."]}}